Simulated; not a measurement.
{"formula": "TiMo3B4", "space_group": "Amm2", "property": "relaxed structure and formation energy", "method": {"name": "r²SCAN", "program": "dft", "known_error": "On alloys and other crystals with few anions or none in our tests, it missed measured formation enthalpies by 0.05 eV per atom and volumes by 1.5% on average. Its competing phases and elements may have used any of our builds. Put on one zero, their energies agreed within 0.13 meV per atom in nine of ten, but about one magnetic run in fifty ended in another state."}, "notes": ["A learned potential took the relaxation's first steps, and DFT finished it. No distortion of lower symmetry was looked for, except any that an order of spins or orbitals brings, so the crystal may be unstable against one.", "The hull is built from a list of measured and predicted phases of these elements, in the same method. Most of those were relaxed by a learned potential and then loosely by DFT, which in a few left the potential's cell as it was.", "In our tests the cohesive energies of 22 transition metals missed by 0.4 eV per atom on average, and a compound carries its elements' errors in proportion.", "The states at the Fermi level are averaged over about 0.1 eV.", "A label such as Mo1 counts that element's sites, in the structure's order.", "The formation energy is relative to ω-Ti (lower in r²SCAN than its usual form), bcc Mo and α-rhombohedral B.", "Our list of phases has no other structure of this formula, so none was compared."], "values": {"formation_energy_eV_per_atom": -0.688, "energy_above_hull_meV_per_atom": 5, "cohesive_energy_eV_per_atom": 6.48, "band_gap_eV": 0.0, "states_at_fermi_level_per_eV_per_atom": 0.45, "unenhanced_sommerfeld_coefficient_mJ_per_K2_per_mol_of_atoms": 1.07, "density_g_per_cm3": 7.67, "volume_Å3_per_atom": 10.26, "magnetic_order": "none", "dimensions_of_bonding": 3, "is_polar": true, "nearest_neighbours_Å": {"B–B": 1.82, "Mo–B": 2.32, "Ti–B": 2.32}, "neighbours": {"Ti": "7 B (4 at 2.32, 2 at 2.34 and 1 at 2.49 Å), 8 Mo (4 at 2.81, 2 at 2.92 and 2 at 3.08 Å) and 2 Ti at 3.16 Å", "Mo1": "7 B (4 at 2.33, 2 at 2.34 and 1 at 2.49 Å), 8 Mo (4 at 2.83, 2 at 2.89 and 2 at 3.16 Å) and 2 Ti at 3.08 Å", "Mo2": "7 B at 2.32 to 2.48 Å, 3 Ti (2 at 2.81 and 1 at 2.92 Å) and 7 Mo at 2.83 to 3.16 Å", "B1": "2 B at 1.82 Å (114° apart), 4 Mo at 2.33 Å and 3 Ti (2 at 2.34 and 1 at 2.49 Å)", "B2": "2 B at 1.86 Å (113° apart) and 7 Mo (4 at 2.32, 2 at 2.34 and 1 at 2.49 Å)", "B3": "2 B at 1.82 and 1.86 Å (113° apart), 2 Ti at 2.32 Å and 5 Mo (2 at 2.33, 2 at 2.35 and 1 at 2.48 Å)"}, "lowest_mixture_of_other_formulas": [{"formula": "MoB", "space_group": "I4_1/amd", "share_of_atoms": 0.5, "formation_energy_eV_per_atom": -0.525, "structure_is_from": "the Materials Project"}, {"formula": "TiMoB2", "space_group": "Amm2", "share_of_atoms": 0.5, "formation_energy_eV_per_atom": -0.862, "structure_is_from": "the Materials Project"}], "energy_above_that_mixture_meV_per_atom": 5}, "structure": {"cell": {"a": 6.154, "b": 3.161, "c": 8.44}, "sites": [["Ti", "2a", 0, 0, 0], ["Mo", "2b", 0.5, 0, 0.004], ["Mo", "4c", 0.25, 0, 0.2939], ["B", "2a", 0, 0, 0.7051], ["B", "2b", 0.5, 0, 0.7092], ["B", "4c", 0.2474, 0, 0.5875]], "relaxed_in": "r²SCAN", "before_relaxation": {"source": "a calculated one, made by putting other elements into a structure from the Materials Project or the Crystallography Open Database and relaxing it with the learned potential PET-OMat", "space_group": "Amm2", "cell": {"a": 6.171, "b": 3.171, "c": 8.45}, "sites": [["Ti", "2a", 0, 0, 0], ["Mo", "2b", 0.5, 0, 0.0025], ["Mo", "4c", 0.2498, 0, 0.2925], ["B", "2a", 0, 0, 0.705], ["B", "2b", 0.5, 0, 0.7079], ["B", "4c", 0.2479, 0, 0.5866]]}}, "notes_on_the_results": {"notes": ["No lower state came from starting with parallel or opposed spins."]}, "run_times": {"relaxation_and_ground_state": ["r²SCAN single point, 13 runs: from 8 s (8 atoms, 120 k-points, spin-polarised) to 86 s (16 atoms, 216 k-points, spin-polarised, light settings) on 4 vCPUs, summing to 4.7 min.", "r²SCAN relaxation (8 atoms, 480 k-points, 6 steps): 18 s on 4 vCPUs (Intel Xeon Platinum 8488C).", "r²SCAN single point with band energies (8 atoms, 540 k-points, bands at 426 k-points): 28 s on 4 vCPUs (Intel Xeon 6975P-C).", "Together these used 22 vCPU-minutes."]}}